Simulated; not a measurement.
{"formula": "TiV5Sn2", "space_group": "P-4m2", "property": "magnetic moments under pressure", "method": {"name": "r²SCAN, from cells of slightly less and more volume with the shape and atoms relaxed, at 0 K", "program": "dft", "known_error": "In our tests of r²SCAN on three strongly magnetic metals, the net moment's fall with pressure was within 12% of the measured one in two of them, but three times too small in YFe₂, and in 29 crystals whose d ln m/d ln V was 1 or more, another meta-GGA found no magnetic order in half, and typically differed by a factor of two in the rest."}, "notes": ["r²SCAN can give V, Cr or Mn moments that are too large, or that the real metal lacks, and may then make it far too soft. In one test, on ten metals in which a third or more of the atoms were of those elements and had at least 1 μB, three bulk moduli were 24 to 43% below the measured ones, and the rest within 18%.", "The values leave out spin–orbit coupling.", "The remaining notes are on the crystal's structure and ground state.", "r²SCAN can give a metal moments that are too large, or that the real one lacks, and can choose the wrong order.", "r²SCAN's large moments on V made several metals' volumes over 5% too large in our tests."], "caution": "The crystal's structure or ground state is in some doubt; see the notes after the results.", "structure": {"cell": {"a": 5.061, "c": 5.077}, "sites": [["Ti", "1a", 0, 0, 0], ["V", "1d", 0, 0, 0.5], ["V", "4k", 0.2472, 0.5, 0.2482], ["Sn", "2g", 0, 0.5, 0.7454]], "relaxed_in": "r²SCAN", "starting_structure": "a calculated one from the Open Quantum Materials Database"}, "values": {"log_moment_slope_with_log_volume": 2.25, "hydrostatic_bulk_modulus_GPa": 116}, "ground_state": {"method": "r²SCAN", "program": "dft", "energy_above_hull_meV_per_atom": 67, "magnetic_order": "ferrimagnetic", "kind_of_order_is_decided_in_this_method": false}, "notes_on_the_results": {"notes": ["With 2% less and more volume (steps of 0.02 in ln V), and the shape and atoms relaxed, in the same magnetic order, the pressure changes by +2.44 and −2.22 GPa, which is a bulk modulus of 116 GPa. Each 1% of volume changes a by 0.32% and c by 0.35%.", "The integral of the spin density's size, which is 1.26 μB per atom, changes by −4.55% when squeezed and by +4.43% when stretched, so d ln m/d ln V is 2.25. The net moment changes by −0.013 and +0.012 μB per formula unit.", "The remaining notes are on the crystal's structure and ground state.", "The magnetic order is undecided, since most of the net moment is that of V spins, alone or in chains or layers, on which the other spins' couplings largely cancel, and no order was obtained that differs only in that these alternate.", "In its magnetic order, a distortion strains the crystal by up to 0.9% and shifts atoms by up to 0.06 Å, which is averaged out in the structure that is given."]}, "run_times": {"this_property": ["r²SCAN relaxation in a fixed cell, 7 runs (8 atoms, 700 k-points, spin-polarised): from 51 s to 3.2 min (both of those: 4 steps) on 16 vCPUs, summing to 12 min."]}}